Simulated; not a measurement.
{"step": "Al(CH3)BrCl* → Al(CH3)Cl* + Br*", "face": "Al₃Ta(110)", "about": "Part of a network of reactions for the thermal atomic layer deposition of Al3Ta on itself. The slab was cut from the crystal at rev-vdW-DF2's lattice (a = 3.846, c = 8.550 Å), and is 8.1 Å thick, with its lowest 57% of atoms held and Al outermost. In rev-vdW-DF2 it had the lowest surface energy of 23 endings of 9 low-index faces that aren't polar, each in its smallest cell, at chemical potentials midway between those of the film's equilibria with its two neighbouring solids. In rev-vdW-DF2's tests of this slab with Cl, CO and an adatom, a finer k-mesh than the energies' moved an energy of adsorption by up to 0.01 eV (0.7%), a wider cell (where the site was the same) by 0.01 eV (0.6%), and more held layers by 0.04 eV (2.3%), where the percentages are of those energies' mean size.", "method": "Plane-wave PAW DFT in our DFT code. rev-vdW-DF2 made the structures and vibrations, from starts that learned potentials proposed, and r²SCAN+rVV10, optB88-vdW and RPBE are single points on those structures. optB88-vdW is close kin to rev-vdW-DF2, so their agreement shows little, and RPBE has no dispersion, so it binds large fragments too weakly. A star marks what is adsorbed. Each fragment is alone in its cell on a clean face, where a film that grows is crowded and rough. Energies are electronic, with no zero-point energy unless they say so. The slab is Al66Ta18, with its lowest 48 atoms held, in a cell of 1.40 nm² by 25 Å, with a dipole correction. Its k-mesh is 2×2 shifted for structures and 3×3 for energies, which are extrapolated from a Gaussian smearing of 0.2 eV. Each energy had a search for lower electronic states. rev-vdW-DF2's also tested for a magnet, and the other methods have spin only where it found one. Wavenumbers are with the slab held still, so by the reduced mass the stretch of a bond to one of its atoms is too low, by up to about half where that atom is much the lighter. Reactants and products are each at their lowest found, and apart, from runs that aren't among those timed here. Free molecules and solids were relaxed in rev-vdW-DF2 too, in cells and meshes of their own, and each method has one cutoff for them and the slab. Atoms count as bonded within 1.22 times the sum of their covalent radii plus 0.1 Å, and hollows of different stacking aren't told apart.", "search": "The learned potential PET-MAD began 18 scans and 40 guesses with the bonds half made, and refined the lowest, which it also tried at 24 other places. Another learned potential climbed from 32 copies of the lowest tops. DFT tried 2 of the lowest paths, and a lower one may exist. Moves between sites and conformers are taken to be faster than the step. One calculator jumped between all these structures, which is the likely cause of any warning on its trajectory's energy.", "known_errors": ["Against 15 barriers of small molecules on Ru, Rh, Ir and NiAl, derived from measurements (three are those of functionals that match molecular beams, one of them RPBE), the mean absolute error was 0.41 eV (46% of the mean size) in rev-vdW-DF2, 0.50 (55%) in r²SCAN+rVV10, 0.35 (39%) in optB88-vdW and 0.16 (18%) in RPBE. On average rev-vdW-DF2 put the 7 from the gas 0.56 eV (77%) too low, the 5 splittings on the surface 0.29 eV (31%) too low and the 3 recombinations 0.28 eV (22%) too high. In rev-vdW-DF2, 29 differences between them of over 0.2 eV (0.87 on average) were 58% off, and 86% had the right sign. So rev-vdW-DF2 missed our pass mark (0.2 eV and 25%, with differences under 50% off and 85% right in sign). RPBE met it. Trends between faces are barely tested. No measured case had a halogen, a precursor or a large ligand, or was on Mo or a silicide.", "In all 26 whole reactions that were checked against tabulated enthalpies (of metal halides, carbonyls and RuO₄), all four methods put the way from the gaseous precursor to the film too far uphill, by a mean 1.6 to 1.9 eV a molecule (47% to 57% of the mean size). Their spread doesn't show this error, and how it's shared among the steps is unknown.", "A random 162 steps were searched again on PET-MAD alone, about three times as hard and from another seed. In rev-vdW-DF2 its top was over 0.1 eV lower (about 14% of a typical barrier) in 24, and that much higher in 11. Only 10 of the lower ones were converged saddles that lead to the products, and those were at most 0.5 eV lower.", "As a test of the program alone, VASP made r²SCAN+rVV10 single points on the same structures for 1099 steps of smaller fragments without spin. Its barriers differed from our DFT code's by a mean 0.004 eV (0.6% of their mean size), and by at most 0.03."], "outcome": "The top is a saddle that was converged on DFT's forces, with a negative curvature along its mode. DFT relaxations from its two sides gave the structures before and after it. Those could stop at 0.05 eV/Å, so either may be a shelf and no true minimum.", "top_above_the_reactants_eV": {"rev-vdW-DF2": 0.43, "r²SCAN+rVV10": 0.5, "optB88-vdW": 0.41, "RPBE": 0.34, "range": "0.16 eV, 38% of their mean size (0.09 eV without RPBE)"}, "top_above_the_free_molecule_eV": {"rev-vdW-DF2": -1.62, "r²SCAN+rVV10": -1.69, "optB88-vdW": -1.62, "RPBE": -0.84, "range": "0.85 eV, 59% of their mean size (0.07 eV without RPBE)", "signs": "agree"}, "reaction_energy_eV": {"rev-vdW-DF2": 0.39, "r²SCAN+rVV10": 0.45, "optB88-vdW": 0.4, "RPBE": 0.29, "range": "0.16 eV, 42% of their mean size (0.06 eV without RPBE)", "signs": "agree"}, "rates": {"about": "By transition-state theory, at kT/h over the highest in free energy of the top and the two sides, with no tunnelling, diffusion or count of equivalent paths. Where two fragments meet, a constant is per site, and is to be multiplied by both coverages. The adsorbate's atoms vibrate harmonically on a rigid slab, with imaginary modes and those under 50 cm⁻¹ raised to that, which understates the entropy of what is loosely bound.", "°C": [200, 300, 400], "forward": {"rev-vdW-DF2_zero_point_change_to_the_top_eV": -0.01, "rev-vdW-DF2_prefactor_over_the_top_at_300_°C_per_s": "5.5e+12", "log10_rate_constant_per_s": {"rev-vdW-DF2": [8.3, 9.1, 9.6], "r²SCAN+rVV10": [7.6, 8.5, 9.1], "optB88-vdW": [8.4, 9.2, 9.7], "RPBE": [9.3, 9.9, 10.3], "range": [1.7, 1.4, 1.2], "range_without_RPBE": [0.8, 0.7, 0.6]}}, "backward": {"rev-vdW-DF2_zero_point_change_to_the_top_eV": 0.0, "rev-vdW-DF2_prefactor_over_the_top_at_300_°C_per_s": "1.5e+12", "log10_rate_constant_per_s": {"rev-vdW-DF2": [11.8, 11.9, 11.9], "r²SCAN+rVV10": [11.7, 11.8, 11.8], "optB88-vdW": [12.1, 12.1, 12.1], "RPBE": [11.7, 11.8, 11.9], "range": [0.4, 0.3, 0.3], "range_without_RPBE": [0.4, 0.3, 0.3]}}, "from_the_gas": {"about": "Of an ideal gas that is trapped at every collision, and then either leaves or takes this step, on 15 sites a nm².", "collisions_per_site_and_s_at_10_Pa": [6400.0, 5800.0, 5400.0], "log10_chance_per_collision": {"rev-vdW-DF2": [0.0, 0.0, 0.0], "r²SCAN+rVV10": [0.0, 0.0, 0.0], "optB88-vdW": [0.0, 0.0, 0.0], "RPBE": [0.0, 0.0, 0.0], "range": [0.0, 0.0, 0.0], "range_without_RPBE": [0.0, 0.0, 0.0]}}}, "in_rev-vdW-DF2": {"apart": {"Al(CH3)BrCl*": "Al to 4 Al and 1 Ta; Br to 1 Al; Cl to 1 Al", "Al(CH3)Cl*": "Al to 4 Al and 1 Ta; Cl to 1 Al", "Br*": "Br to 2 Al"}, "along_the_path": {"before": {"eV_against_the_top_on_the_structures_mesh": -0.26, "parting_Al1–Br2_Å": 2.56, "bonded": "Al to 4 Al and 1 Ta; Br to 1 Al; Cl to 1 Al"}, "top": {"eV_against_the_top_on_the_structures_mesh": 0.0, "parting_Al1–Br2_Å": 4.94, "bonded": "Al to 4 Al and 1 Ta; Br to 1 Al; Cl to 1 Al"}, "after": {"eV_against_the_top_on_the_structures_mesh": -0.09, "parting_Al1–Br2_Å": 5.79, "bonded": "Al to 4 Al and 1 Ta; Br to 2 Al; Cl to 1 Al"}}, "at_the_top": {"bonds_to_the_slab_Å": {"Al1–Ta(s)": [2.69], "Al1–Al(s)": [2.88, 2.96, 3.0, 3.12], "Br2–Al(s)": [2.38], "Cl7–Al(s)": [2.38]}, "own_bonds_Å": {"Al1–C3": 1.96, "C3–H4": 1.1, "C3–H5": 1.1, "C3–H6": 1.1, "Al1–Cl7": 2.36}, "bader_charge_e": -1.06, "bader_charges_e": {"Al1": 1.3, "Br2": -0.78, "C3": -0.73, "H4": -0.01, "H5": 0.03, "H6": 0.01, "Cl7": -0.87}, "work_function_eV": {"clean": 4.01, "with_it": 4.51}, "d_band_centre_of_the_bonded_atoms_when_clean_eV": 0.47, "largest_move_of_a_slab_atom_Å": 0.2, "wavenumbers_cm-1": "12i 37 46 57 64 80 134 159 165 178 218 301 616 624 653 1176 1384 1387 2926 2998 3006", "structure_Å": "Al1 0.00 0.00 1.47; Br2 -4.30 -2.18 2.54; C3 -0.94 0.63 3.07; H4 -1.82 1.26 2.85; H5 -1.27 -0.22 3.68; H6 -0.25 1.23 3.70; Cl7 1.50 -1.55 2.41; Ta(s) 0.16 0.09 -1.22; Al(s) 1.59 -2.08 0.09; Al(s) -1.22 2.29 -0.05; Al(s) -1.22 -2.10 -0.08; Al(s) 1.56 2.27 0.00; Al(s) -3.90 -2.04 0.20"}}, "notes": ["No barrier was sought between the gas and its adsorbed state."], "run_times": ["a search for a fragment's poses with the learned potential PET-MAD (91 atoms): 372 s on 16 vCPUs (AMD EPYC).", "a search for a step's saddles with the learned potential PET-MAD (91 atoms): 1,002 s on 16 vCPUs (AMD EPYC).", "rev-vdW-DF2 search for a saddle and its ends in our DFT code, with the learned potential PET-MAD choosing the steps, 2 runs (91 atoms): 229 to 4,690 s each on 16 vCPUs (Intel Xeon).", "rev-vdW-DF2 relaxation of a slab in our DFT code (84 atoms): 35 s on 16 vCPUs (AMD EPYC).", "rev-vdW-DF2 single point on a slab in our DFT code, with a search for lower electronic states, 3 runs (84 to 91 atoms): 18 to 257 s each on 16 vCPUs (AMD EPYC).", "r²SCAN+rVV10 single point on a slab in our DFT code, with a search for lower electronic states, 2 runs (84 to 91 atoms): 126 to 139 s each on 16 vCPUs (AMD EPYC).", "optB88-vdW single point on a slab in our DFT code, with a search for lower electronic states, 2 runs (84 to 91 atoms): 29 to 49 s each on 16 vCPUs (AMD EPYC).", "RPBE single point on a slab in our DFT code, with a search for lower electronic states, 2 runs (84 to 91 atoms): 28 to 50 s each on 16 vCPUs (AMD EPYC).", "searches for saddles and their ends with a learned potential, and not DFT (91 atoms): 23 s on one shared H100.", "rev-vdW-DF2 force constants of an adsorbate by finite differences in our DFT code, 2 runs (91 atoms): 279 to 344 s each on 16 vCPUs (AMD EPYC)."]}